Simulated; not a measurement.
{"formula": "Ti8MoAl2", "space_group": "C2/m", "property": "Bader charges", "method": {"name": "r²SCAN, with Bader's analysis of the density", "program": "our DFT code", "known_error": "In our tests on over 100 crystals, our DFT code's and VASP's mean charges of an element differed by 0.01 e in the median, and by about 0.3 e at most, in perchlorates, where our DFT code's match a calculation with all the electrons."}, "notes": ["Sites are numbered by element in the order of the structure's list, and are given only where an element's atoms differ by 0.05 e or more.", "A Bader charge is not an oxidation state: in a salt it's usually smaller, and in an alloy it also counts how the atoms share the space.", "Our own script averages the atoms' charges, and gives any maximum of the density on a bond between two like atoms of a non-metal or metalloid to those atoms.", "Electrons between the atoms, as in an electride, count as an atom's unless the density has a maximum there.", "The remaining notes are on the crystal's structure and ground state.", "r²SCAN can give a metal moments that are too large, or that the real one lacks, and can choose the wrong order."], "values": {"mean_charges_e": {"Ti": 0.56, "Mo": -2.12, "Al": -1.18}, "charges_of_unlike_sites_e": {"Ti1": 0.54, "Ti2": 0.55, "Ti3": 0.8, "Ti4": 0.34}, "mean_basin_volumes_Å3": {"Ti": 14.2, "Mo": 26.2, "Al": 22.4}}, "structure": {"cell": {"a": 13.409, "b": 4.483, "c": 7.154, "beta": 120.94}, "sites": [["Ti", "4i", 0.0858, 0, 0.4437], ["Ti", "4i", 0.1765, 0, 0.9108], ["Ti", "4i", 0.3737, 0, 0.8324], ["Ti", "4i", 0.4488, 0, 0.2766], ["Mo", "2a", 0, 0, 0], ["Al", "4i", 0.2703, 0, 0.3614]], "relaxed_in": "r²SCAN", "starting_structure": "a calculated one from the Alexandria database"}, "ground_state": {"method": "r²SCAN", "program": "our DFT code", "energy_above_hull_meV_per_atom": 51, "magnetic_order": "antiferromagnetic"}, "run_times": {"this_property": ["Our DFT code, r²SCAN single point with Bader charges (22 atoms, 270 k-points, spin-polarised): 2.0 min on 16 vCPUs (AMD EPYC)."]}}